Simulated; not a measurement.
{"material": "amorphous Hf₇₈Mg₂₂ oxide", "nominal_atomic_percent": {"Hf": 28.06, "Mg": 7.91, "O": 64.03}, "how_its_cells_were_made": "The learned potential PET-MAD-S 1.6 cooled 6 melts of about 100 atoms (starting temperature 4200 to 4400 K) at 93 to 280 K/ps, with its pressure corrected to DFT's, to 45% of their starting temperature, and then to 300 K in a few ps. VASP, in r²SCAN+rVV10 without spin, then relaxed each glass's atoms and volume at 0 K. Springs kept the hot anions from pairing. So fast a quench leaves more disorder than a real glass has, and the composition may really crystallise or unmix.", "cell": "Number 2 of 6. One cell's values scatter about the glass's.", "atoms_in_the_cell": {"Hf": 28, "Mg": 8, "O": 64}, "structure": {"method": "A learned potential's quench, last relaxed in r²SCAN+rVV10 by our DFT code.", "cubic_cell_side_angstrom": 10.627, "positions_angstrom": {"Hf": [[6.31, 7.13, 9.54], [6.55, 4.16, 9.62], [9.17, 6.36, 7.63], [0.9, 8.55, 9.74], [10.48, 1.64, 4.03], [3.03, 3.77, 3.08], [9.75, 9.97, 1.42], [6.56, 8.03, 6.39], [7.68, 1.93, 1.91], [7.48, 0.29, 4.71], [5.68, 3.17, 5.36], [0.52, 7.43, 2.8], [3.91, 9.3, 8.27], [8.95, 4.71, 3.97], [1.33, 2.22, 0.64], [9.03, 1.99, 9.66], [0.63, 5.26, 10.58], [4.12, 8.53, 3.79], [3.19, 6.37, 8.94], [2.76, 1.31, 5.49], [8.88, 2.87, 6.6], [6.07, 1.04, 8.0], [3.91, 5.96, 5.64], [1.24, 0.88, 8.32], [3.48, 3.49, 8.09], [1.22, 8.95, 6.16], [5.73, 5.5, 2.31], [4.76, 0.83, 2.88]], "Mg": [[5.66, 9.7, 0.48], [2.16, 10.34, 2.23], [8.88, 9.52, 8.54], [3.41, 7.87, 1.09], [4.26, 1.54, 10.57], [8.3, 7.02, 1.35], [1.08, 4.42, 6.09], [9.27, 7.85, 4.91]], "O": [[7.63, 8.06, 8.19], [4.15, 2.32, 4.21], [10.42, 3.42, 10.42], [0.21, 9.75, 8.0], [2.34, 9.99, 9.6], [9.22, 8.37, 2.5], [6.87, 1.63, 6.19], [2.67, 5.36, 7.18], [5.34, 7.34, 4.92], [5.86, 1.01, 1.2], [4.08, 9.67, 1.8], [1.65, 4.03, 1.59], [1.75, 2.4, 4.0], [7.96, 9.22, 5.53], [7.61, 3.94, 5.29], [6.49, 1.93, 3.59], [3.1, 1.56, 1.63], [10.28, 3.42, 5.07], [9.15, 3.05, 2.8], [1.98, 2.65, 6.97], [6.67, 5.72, 0.45], [10.49, 6.58, 9.22], [10.36, 7.66, 6.62], [4.85, 5.3, 9.3], [4.43, 1.95, 6.75], [0.91, 0.43, 5.46], [4.91, 7.36, 7.63], [7.97, 6.63, 5.93], [4.96, 0.01, 9.45], [7.65, 5.73, 2.87], [2.5, 7.66, 2.85], [7.68, 3.13, 0.3], [2.44, 5.01, 4.58], [10.14, 1.93, 7.92], [4.41, 8.0, 9.97], [4.92, 4.44, 6.7], [5.57, 9.88, 7.05], [2.55, 2.06, 9.56], [7.53, 5.62, 8.69], [0.39, 8.77, 4.32], [2.23, 7.97, 8.07], [5.76, 9.99, 3.9], [4.88, 7.21, 2.28], [2.27, 4.61, 9.47], [10.23, 6.2, 1.38], [3.18, 10.46, 4.02], [0.21, 0.9, 10.13], [9.13, 1.21, 5.45], [4.57, 4.0, 1.71], [10.26, 6.17, 4.15], [5.17, 2.66, 9.17], [8.69, 0.41, 3.07], [2.06, 6.93, 10.61], [2.7, 10.47, 7.05], [0.5, 0.9, 2.13], [7.84, 0.48, 8.7], [0.98, 9.04, 1.26], [9.91, 4.62, 7.16], [2.93, 7.92, 5.46], [7.01, 8.31, 0.32], [4.96, 4.79, 4.14], [7.69, 3.0, 8.31], [8.54, 0.75, 0.58], [9.63, 9.0, 10.27]]}}, "density": {"method": "The volume that VASP's r²SCAN+rVV10 gave after the learned potential's quench.", "known_error": "It was 4% from the measured density (root mean square) in 45 oxide glasses and dense films.", "g_per_cm3": 8.6}, "thermal_conductivity": {"method": "Calculated by the harmonic theory of Allen and Feldman, in r²SCAN+rVV10 without spin, by our plane-wave PAW DFT code. That relaxed the cell's atoms again at its volume, to 0.003 eV/Å, and found its force constants by perturbation theory, at 500 eV and Γ. They were interpolated to 4×4×4 wavevectors, with the long-ranged forces of the Born charges. A mode's diffusivity sums its couplings to the others by the heat flux, and we gave that sum's delta function a Gaussian's standard deviation of 1.2 meV, which is four spacings of the lower half of the modes. The modes have Bose–Einstein statistics, and the structure is frozen at every temperature. Anharmonicity, the long free paths of sound waves, any electrons' heat and a film's interfaces are left out.", "known_error": "It usually reads low, and it failed its check on films. For about 55 bulk oxide glasses at room temperature, it gave a median 0.8 of the measured value, and 0.65 to 1.1 for eight in ten. About a quarter of those were measured as diffusivities, which we multiplied by our own heat capacities. For 19 oxide and nitride films the median was 0.8 too, but that range was 0.5 to 1.6, and it predicted the changes between one laboratory's films no better than assuming none. In–Zn and In–Ga–Zn oxides read 0.45 to 0.75, and no oxide of Hf or Zr could be checked. Other temperatures are nearly unchecked, and the cold values can be much lower still, as Si₃N₄'s was at 100 K.", "at_300_k_w_per_m_k": 0.852, "along_x_y_and_z_at_300_k_w_per_m_k": [0.851, 0.891, 0.813], "by_temperature_w_per_m_k": {"100 K": 0.403, "150 K": 0.566, "200 K": 0.693, "250 K": 0.785, "300 K": 0.852, "400 K": 0.934, "500 K": 0.98, "600 K": 1.01}}, "dielectric_response": {"method": "Perturbation theory in r²SCAN+rVV10 by our DFT code, on a shifted 2×2×2 mesh, with the ions' part from the harmonic modes at Γ. One soft mode can dominate that part in a cell.", "known_error": "These weren't themselves checked against measurements. In 356 oxide cells both constants were a median 2% above those of a method in VASP, whose static constant erred by about 25% against measured oxides. That one was 1.6 to 1.8 times too high for five of nine films with much La or Zr, and only 0.4 to 0.6 of the four highest measured constants, those of Nb₂O₅, SrTa₂O₆, LaLuO₃ and a bismuth borate.", "electronic_dielectric_constant": 4.13, "static_dielectric_constant": 16.5, "mean_born_charges_e": {"Hf": 4.88, "Mg": 2.19, "O": -2.41}}, "notes_on_the_results": {"remarks": ["2 of the 6 melts showed Bragg peaks at first, and ended amorphous only when cooled again, faster."]}, "run_times": ["r²SCAN+rVV10 relaxation, perturbation theory with a field and Allen–Feldman sums in our DFT code (100 atoms): 748 s on 16 vCPUs (AMD EPYC)."]}